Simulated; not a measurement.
{"formula": "C10H13NO6", "space_group": "P1", "property": "effective masses", "method": {"name": "r²SCAN+rVV10 without spin–orbit coupling or phonons, as the bare bands' conductivity masses, averaged over each edge's carriers at 300 K", "program": "The DFT code and BoltzTraP2 26.3.1"}, "notes": ["A carrier's mass is the harmonic mean over directions.", "The distance to the next band is the least at one k-point, among the states within 0.1 eV of the edge.", "A density-of-states mass gives the effective density of states at 300 K, and can lie under the conductivity mass where a band isn't parabolic.", "Values are capped at 50 mₑ. A heavier mass is only rough, and the interpolation's noise can make it far too light.", "Coordinates of k are in the reciprocal axes of the conventional cell.", "The remaining notes are on the crystal's structure and ground state.", "In a crystal of molecules, the gap in r²SCAN+rVV10 was typically 35 to 45% narrower than by G₀W₀ in our tests."], "values": {"electron_mass_mₑ": 9.9, "electron_masses_by_direction_mₑ": {"at 4° from a": 3.8, "at 5° from the normal to the ac plane": 28, "normal to the ab plane": "over 50"}, "electron_density_of_states_mass_mₑ": 8.4, "effective_density_of_conduction_states_at_300_K_per_cm3": 6.2e+20, "conduction_bottom_at": "zone-boundary point k = (0, 0, 0.5)", "distance_to_the_next_conduction_band_eV": 0.02, "hole_mass_mₑ": 7.8, "hole_masses_by_direction_mₑ": {"at 3° from [110]": 4.5, "at 10° from [1−10]": 6.3, "normal to the ab plane": "over 50"}, "hole_density_of_states_mass_mₑ": 6.8, "effective_density_of_valence_states_at_300_K_per_cm3": 4.4e+20, "valence_top_at": "zone-boundary point k = (0.5, 0, 0)", "distance_to_the_next_valence_band_eV": 0.02}, "structure": {"cell": {"a": 5.978, "b": 7.421, "c": 12.704, "alpha": 88.01, "beta": 77.56, "gamma": 70.21}, "sites": [["C", "1a", 0, 0, 0], ["C", "1a", 0.0026, 0.111, 0.5482], ["C", "1a", 0.0088, 0.9058, 0.5393], ["C", "1a", -0.0009, 0.4847, 0.9053], ["C", "1a", 0.0493, 0.484, 0.7933], ["C", "1a", 0.0688, 0.0053, 0.8884], ["C", "1a", 0.1788, 0.9409, 0.0596], ["C", "1a", 0.1872, 0.4288, 0.9604], ["C", "1a", 0.29, 0.4262, 0.7378], ["C", "1a", 0.3136, 0.9491, 0.8382], ["C", "1a", 0.4244, 0.8835, 0.0106], ["C", "1a", 0.4273, 0.3726, 0.9032], ["C", "1a", 0.4495, 0.2191, 0.2334], ["C", "1a", 0.491, 0.8874, 0.8991], ["C", "1a", 0.4806, 0.3709, 0.7911], ["C", "1a", 0.519, 0.3981, 0.209], ["C", "1a", 0.6124, 0.4501, 0.303], ["C", "1a", 0.6602, 0.6363, 0.2744], ["C", "1a", 0.776, 0.6937, 0.516], ["C", "1a", 0.7929, 0.8947, 0.4974], ["H", "1a", 0.0542, 0.9033, 0.6847], ["H", "1a", 0.1777, 0.828, 0.4812], ["H", "1a", 0.1696, 0.0398, 0.2104], ["H", "1a", 0.1451, 0.4294, 0.0476], ["H", "1a", 0.1897, 0.804, 0.2018], ["H", "1a", 0.1749, 0.5079, 0.2029], ["H", "1a", 0.1926, 0.4766, 0.5905], ["H", "1a", 0.2826, 0.5251, 0.3965], ["H", "1a", 0.3685, 0.9549, 0.7516], ["H", "1a", 0.4403, 0.2867, 0.5868], ["H", "1a", 0.4526, 0.5112, 0.5928], ["H", "1a", 0.4741, -0.0436, 0.5854], ["H", "1a", 0.5609, 0.8354, 0.0593], ["H", "1a", 0.5376, 0.9084, 0.2972], ["H", "1a", 0.575, 0.3291, 0.9457], ["H", "1a", 0.6655, 0.3693, 0.136], ["H", "1a", 0.6674, 0.3263, 0.7454], ["H", "1a", 0.6817, 0.8434, 0.8593], ["H", "1a", 0.7866, 0.3408, 0.3067], ["H", "1a", 0.8227, 0.919, 0.4107], ["H", "1a", 0.8096, 0.0411, 0.0402], ["H", "1a", 0.8116, 0.5298, 0.9497], ["H", "1a", 0.904, 0.5287, 0.7494], ["H", "1a", 0.9227, 0.9829, 0.2034], ["H", "1a", 0.9549, 0.3486, 0.4725], ["H", "1a", 0.9298, 0.0567, 0.8414], ["O", "1a", 0.007, 0.8234, 0.6412], ["O", "1a", 0.0412, 0.1698, 0.6291], ["O", "1a", 0.2364, 0.2332, 0.2326], ["O", "1a", 0.3145, 0.5524, 0.1934], ["O", "1a", 0.4509, 0.458, 0.4017], ["O", "1a", 0.4949, 0.7895, 0.3272], ["O", "1a", 0.5726, 0.0325, 0.5514], ["O", "1a", 0.5856, 0.6853, 0.5759], ["O", "1a", 0.6145, 0.0695, 0.2521], ["O", "1a", 0.8328, 0.6407, 0.2035], ["O", "1a", 0.9571, 0.2103, 0.4639], ["O", "1a", 0.959, 0.5539, 0.4702], ["N", "1a", 0.1107, 0.9407, 0.1766], ["N", "1a", 0.3472, 0.4243, 0.6203]], "relaxed_in": "r²SCAN+rVV10", "starting_structure": "a measured one from the Crystallography Open Database"}, "ground_state": {"method": "r²SCAN+rVV10", "program": "dft", "energy_above_hull_meV_per_atom": 175, "magnetic_order": "none"}, "notes_on_the_results": {"notes": ["Electrons, whose edge lies at the zone-boundary point k = (0, 0, 0.5): 3.76 mₑ at 4° from a, 28.0 at 5° from the normal to the ac plane and 1900 normal to the ab plane, with a harmonic mean of 9.93. Their density-of-states mass, with all bands and valleys, is 8.44 mₑ. At the edge's own wavevector, the next band lies 0.19 eV higher. Among the states within 0.1 eV of the edge, that vertical distance falls to about 0.02 eV.", "Holes, whose edge lies at the zone-boundary point k = (0.5, 0, 0): 4.51 mₑ at 3° from [110], 6.26 at 10° from [1−10] and 190 normal to the ab plane, with a harmonic mean of 7.75. Their density-of-states mass, with all bands and valleys, is 6.76 mₑ. At the edge's own wavevector, the next band lies 0.08 eV lower. Among the states within 0.1 eV of the edge, that vertical distance falls to about 0.02 eV."], "on_the_method": {"known_error": "We have no test on crystals of molecules or on bands as narrow as its electrons' and holes', whose masses depend strongly on the functional, and whose real carriers often hop as small polarons."}}, "run_times": {"this_property": ["r²SCAN+rVV10 single point with band energies, 4 runs (60 atoms, 24 k-points): from 81 s (bands at 301 k-points) to 2.9 min (bands at 320 k-points) on 16 vCPUs, summing to 7.3 min.", "BoltzTraP2, band interpolation and Boltzmann transport (60 atoms, 10 bands, 325 irreducible k-points): 4 s on 4 vCPUs (AMD EPYC).", "Together these used 2.0 vCPU-hours."]}}